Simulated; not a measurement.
{"formula": "RaOsO3", "space_group": "P6_3/mmc", "property": "relaxed structure and formation energy", "method": {"name": "r²SCAN", "program": "dft", "known_error": "On oxides and halides in our tests, it missed measured formation enthalpies by 0.07 eV per atom and volumes by 1% on average."}, "notes": ["A learned potential took the relaxation's first steps, and DFT finished it. No distortion of lower symmetry was looked for, except any that an order of spins or orbitals brings, so the crystal may be unstable against one.", "The values with spin–orbit coupling rest on a further run, with no atom moved and the spins started along c. All the others leave it out.", "The hull is built from a list of measured and predicted phases of these elements, in the same method. Most of those were relaxed by a learned potential and then loosely by DFT, which in a few left the potential's cell as it was.", "In our tests the cohesive energies of 22 transition metals missed by 0.4 eV per atom on average, and a compound carries its elements' errors in proportion.", "The states at the Fermi level are averaged over about 0.1 eV.", "A label such as Ra1 counts that element's sites, in the structure's order.", "The formation energy is relative to bcc Ra, hcp Os and O₂ molecules.", "Nearly all the compounds of Ra from which the hull is built are copies of like elements' compounds, so a missing competing phase is likelier than usual.", "Radium has no stable isotope, so this crystal is radioactive.", "Without a U, r²SCAN can turn an insulating oxide or halide with moments into a metal.", "The magnetic orders were compared without spin–orbit coupling, which is strong on Os, and can change which is lowest.", "r²SCAN can give a metal moments that are too large, or that the real one lacks, and can choose the wrong order."], "caution": "Some of these results are doubtful; see the notes after them.", "values": {"formation_energy_eV_per_atom": -1.874, "energy_above_hull_meV_per_atom": 41, "cohesive_energy_eV_per_atom": 5.5, "band_gap_eV": 0.0, "states_at_fermi_level_per_eV_per_atom": 0.24, "unenhanced_sommerfeld_coefficient_mJ_per_K2_per_mol_of_atoms": 0.58, "density_g_per_cm3": 10.8, "volume_Å3_per_atom": 14.28, "magnetic_order": "antiferromagnetic", "kind_of_order_is_decided_in_this_method": true, "net_moment_μB_per_formula_unit": 0.0, "formation_energy_with_spin_orbit_eV_per_atom": -1.88, "band_gap_with_spin_orbit_eV": 0.0, "states_at_fermi_level_with_spin_orbit_per_eV_per_atom": 0.22, "dimensions_of_bonding": 3, "is_polar": false, "nearest_neighbours_Å": {"Os–O": 2.02, "Ra–O": 2.93}, "neighbours": {"Ra1": "12 O (6 at 2.93 and 6 at 3.01 Å) [RaO₁₂ cuboctahedron]", "Ra2": "12 O (6 at 2.93 and 6 at 2.94 Å) [RaO₁₂ anticuboctahedron]", "Os": "6 O (3 at 2.02 and 3 at 2.04 Å) [OsO₆ octahedron, angles 85 to 92°]", "O1": "2 Os at 2.04 Å (180° apart) and 4 Ra (2 at 2.93 and 2 at 2.94 Å)", "O2": "2 Os at 2.02 Å (78° apart) and 4 Ra (2 at 2.93 and 2 at 3.01 Å)"}, "shortest_distances_of_other_pairs_Å": {"Os–Os": 2.54, "Ra–Os": 3.54}, "lowest_mixture_of_other_formulas": [{"formula": "Ra3Os2O9", "space_group": "R-3m", "share_of_atoms": 0.933, "formation_energy_eV_per_atom": -2.051, "structure_is_by_analogy": true}, {"formula": "Os", "share_of_atoms": 0.067}], "energy_above_that_mixture_meV_per_atom": 41}, "structure": {"cell": {"a": 5.857, "c": 9.612}, "sites": [["Ra", "2a", 0, 0, 0], ["Ra", "2c", "1/3", "2/3", 0.25], ["Os", "4f", "1/3", "2/3", 0.6179], ["O", "6g", 0.5, 0, 0], ["O", "6h", 0.8211, 0.6422, 0.25]], "relaxed_in": "r²SCAN", "before_relaxation": {"source": "a guess, made by putting other elements into another crystal's structure, with its cell estimated from like compounds, by learned potentials and a fit to DFT's volumes", "space_group": "P6_3/mmc", "cell": {"a": 5.844, "c": 9.635}, "sites": [["Ra", "2a", 0, 0, 0], ["Ra", "2c", "1/3", "2/3", 0.25], ["Os", "4f", "1/3", "2/3", 0.617], ["O", "6g", 0.5, 0, 0], ["O", "6h", 0.8228, 0.6456, 0.25]]}}, "notes_on_the_results": {"notes": ["Through its 12 O, Ra1 shares faces with 8 Ra and 6 Os, and corners with 6 Ra and 6 Os. Through its 12 O, Ra2 shares faces with 6 Ra and 8 Os, and corners with 12 Ra. Through its 6 O, Os shares faces with 7 Ra and 1 Os, and corners with 3 Ra and 3 Os (Os–O–Os 180°).", "Another structure of this formula, one built by analogy with a form of BaRuO₃, in space group R-3m, lies 10 meV per atom below the crystal. That structure has a formation energy of −1.884 eV per atom and 14.6 Å³ per atom, and is listed with 15 atoms in its primitive cell. On its own mesh of k-points, that structure's gap is 0.2 eV in r²SCAN (a full calculation may find another magnetic order, and a gap that differs by about 1 eV).", "The relaxed crystal is itself among the listed phases, one built by analogy with a form of BaRuO₃.", "It has no gap, as the valence and conduction bands overlap, by at least 0.33 eV.", "With spin–orbit coupling it has no gap, as the valence and conduction bands overlap by at least 0.07 eV. Without it there is none, as they overlap by at least 0.33 eV. The two overlaps come from different k-points, so a change in them needn't all be the coupling's.", "By the formula's charges, its Os has four 5d electrons, and in an octahedron spin–orbit coupling usually leaves such an ion with no moment (J = 0). So the real crystal may well have no moments on Os, and no order of them. In our tests K₂OsBr₆ and Ba₂YIrO₆ kept their moments even with the coupling, though both are really non-magnetic (Warzanowski et al., doi:10.1103/PhysRevB.108.125120, 2023; and Hammerath et al., arXiv:1707.06027, 2017)."]}, "run_times": {"relaxation_and_ground_state": ["The learned potential PET-MAD, first guess at the structure, which DFT may not use (20 atoms): 12 s on 4 vCPUs (AMD EPYC).", "r²SCAN single point, 8 runs (20 atoms): from 20 s (75 k-points, light settings) to 2.5 min (75 k-points, spin-polarised, light settings) on 4 vCPUs (Intel Xeon), summing to 11 min.", "r²SCAN single point, 9 runs (spin-polarised): from 58 s (20 atoms, 375 k-points) to 3.4 min (40 atoms, 300 k-points) on 16 vCPUs (Intel Xeon), summing to 15 min.", "r²SCAN relaxation, 6 runs: from 41 s (20 atoms, 196 k-points, 8 steps) to 6.4 min (40 atoms, 72 k-points, spin-polarised, 6 steps) on 16 vCPUs, summing to 20 min.", "r²SCAN single point with band energies, 3 runs (20 atoms, 375 k-points, spin-polarised): from 56 s (bands at 21 k-points) to 2.9 min (bands at 125 k-points) on 16 vCPUs (Intel Xeon), summing to 5.0 min.", "r²SCAN single point with density of states (20 atoms, 75 k-points, 600-point k-mesh for the density of states, spin-polarised): 18 s on 16 vCPUs (AMD EPYC).", "r²SCAN+SOC single point with density of states (20 atoms, 75 k-points, 600-point k-mesh for the density of states): 8.6 min on 16 vCPUs (Intel Xeon).", "r²SCAN+SOC single point with band energies (20 atoms, 75 k-points, bands at 11 k-points): 67 s on 16 vCPUs (AMD EPYC).", "Together these used 14 vCPU-hours."]}}